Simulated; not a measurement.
{"material": "amorphous SiO₂/largely crystalline HfO₂ with an oxide layer of 50% Cs and 50% Te", "family": "dipole layers between amorphous silica and largely crystalline hafnia", "design": {"dopant": "Te", "codopant": "Cs", "share": 50}, "added_cations_1e14_per_cm2": {"Cs": 3.63, "Te": 3.63}, "method": "Learned potentials made this structure. NEP89 quenched the two films, and PET-MAD relaxed them, and then, with every mass set to 25 u, melted the middle of the stack at 5000 K, held it at 3200 K for 4.5 ps, cooled it to 1400 K in 9 ps and then to 100 K, and relaxed it. r²SCAN at 500 eV (PAW, Γ point, dipole correction) then relaxed it for up to 12 steps, towards 0.12 eV/Å. Atoms tagged 0 stayed where the potentials put them, and those tagged 2 moved as one body. The undoped stacks' and crystalline oxides' values were calculated beforehand in the DFT code, with the same PAW files. A threshold shift is the vacuum step of a blank, which is the same stack with a layer of HfO₂, less this stack's.", "check_against_measurements": "This method missed its check: for six elements, differences between mean shifts were 0.32 V off, where 0.25 was allowed and predicting no change gives 0.44. That supports a large change's direction, and not its size. The other quantities are unchecked. No measured shift was compared for Cs. No measured shift was compared for Te.", "limits": "There is no silicon channel, gate metal or fixed charge, and the layer was put at the interface by hand. The potentials have no explicit long-range electrostatics. PET-MAD's energies favour large dipoles more than r²SCAN's do, so it probably exaggerates differences between layers. The slab's free faces can set its gap. The melt's height is fixed by an assumed volume for each oxide, which the added thickness mostly repeats.", "note": "This is one small glass. Its step scatters from glass to glass by 0.6 to 1.2 V, depending on the layer, so only the mean of many is a prediction. A state's shares are as the DFT code divides it among the atoms, and another division would give other shares.", "zero_of_the_shifts": "The blank only adds HfO₂ to HfO₂, which should shift nothing, yet its vacuum step lies 0.26 ± 0.05 V from that of the stack with no layer, for an unknown cause. So the zero of these shifts is unsure by about that much, and those from the blank were mostly more negative than the measured ones.", "threshold_shift_of_all_cells_V": {"mean": -1.445, "standard_error": 0.093, "cells": 127, "mean_from_the_stack_with_no_layer": -1.183}, "r2SCAN": {"vacuum_step_hafnia_less_silica_eV": -0.135, "slab_gap_eV": 2.763, "highest_filled_state_shares": {"O": 0.92, "Si": 0.05, "Hf": 0.0, "Te": 0.0, "Cs": 0.02}, "lowest_empty_state_shares": {"O": 0.43, "Si": 0.0, "Hf": 0.05, "Te": 0.5, "Cs": 0.02}, "threshold_shift_V": -1.385, "largest_force_left_eV_per_angstrom": 0.654, "dopants": {"Cs": {"effective_coordination_number": 5.41, "oxygen_bond_angstrom": 3.056, "share_of_its_oxygens_on_Si": 0.5, "share_of_its_oxygens_on_Hf": 0.36}, "Te": {"effective_coordination_number": 3.03, "oxygen_bond_angstrom": 1.89, "share_of_its_oxygens_on_Si": 0.23, "share_of_its_oxygens_on_Hf": 0.54}}, "Si_O_Si_bridges": 46, "oxygens_on_one_Si": 4, "O_O_bonds": 0}, "structure_from_the_learned_potentials": {"cell_angstrom": [10.5, 10.5, 30.0], "elements": "O Si O Si O O O Si O O Si Si O O Si Si O Si O Si O O O O O O Si O O Si Si O Si O O O O O O O O O Si O Si Si Si Si O O O O O O O O Si Si O O O O Si Si O O Si O O O O Si O O Hf O Hf O O O O O O O Hf Hf O Hf O O O O O O O O O O O Hf O Hf O O O Hf Hf O Hf O Hf O O O O Hf O O O O O Hf Hf Hf O Hf O Hf O O O O O Hf Hf O Hf Hf Hf O Hf O Hf O Te O O Te O Te O Cs O Cs O O O O Cs Cs Te O", "tags": "100110101110011100010110001110011100100000011001011110001000101100111110121121111111111222122111222222212111222122212121222111112221211222211122111111111111111111", "positions_angstrom": [[7.368, 3.275, 11.451], [8.084, 5.656, 6.444], [2.458, 1.23, 7.641], [0.76, 1.744, 11.824], [4.058, 6.09, 9.759], [4.621, 7.228, 5.35], [2.512, 3.111, 9.659], [8.967, 0.831, 7.029], [3.861, 7.142, 12.114], [5.622, 8.249, 10.432], [3.059, 3.449, 11.128], [7.81, 8.662, 6.646], [7.625, 8.585, 8.279], [8.254, 6.74, 10.305], [3.052, 6.316, 11.001], [6.565, 9.17, 9.442], [8.011, 5.58, 8.073], [2.859, 3.557, 5.612], [8.404, 7.239, 6.118], [7.995, 6.574, 11.885], [5.014, 1.647, 7.087], [10.161, 9.725, 15.039], [10.03, 2.818, 11.885], [6.356, 9.006, 6.014], [0.539, 3.223, 7.809], [4.599, 8.04, 7.813], [5.966, 2.41, 11.161], [6.422, 6.49, 12.221], [8.528, 8.004, 12.469], [5.016, 5.669, 5.764], [3.93, 6.607, 8.239], [7.469, 9.861, 10.612], [1.222, 7.398, 9.037], [2.534, 4.92, 11.609], [9.648, 1.973, 6.08], [4.716, 5.544, 7.341], [0.853, 0.935, 10.401], [10.43, 6.488, 8.797], [6.643, 5.344, 5.68], [5.637, 10.237, 8.603], [2.336, 6.854, 7.997], [2.965, 3.714, 7.223], [6.07, 1.26, 8.234], [3.366, 7.631, 19.328], [5.381, 7.73, 11.968], [10.417, 3.417, 6.29], [4.815, 8.59, 6.284], [9.771, 0.453, 14.039], [9.85, 0.458, 8.323], [9.91, 9.441, 10.77], [8.664, 0.018, 12.927], [2.214, 2.434, 12.082], [1.749, 7.162, 10.567], [3.967, 4.629, 5.017], [7.546, 1.38, 7.587], [0.984, 8.976, 8.889], [8.592, 9.473, 11.701], [3.644, 0.997, 6.499], [3.87, 9.921, 6.068], [9.304, 4.615, 6.06], [4.644, 3.457, 11.319], [1.226, 3.705, 5.308], [9.047, 5.795, 9.261], [8.856, 3.854, 11.448], [8.76, 9.914, 6.241], [3.258, 1.998, 5.252], [0.14, 10.222, 9.54], [1.864, 3.743, 17.412], [5.999, 2.184, 9.533], [9.339, 4.384, 9.99], [0.599, 0.817, 13.15], [2.073, 2.758, 8.175], [1.543, 2.355, 21.307], [3.33, 9.001, 23.162], [6.837, 0.96, 20.845], [3.342, 2.478, 19.455], [1.578, 7.887, 23.447], [6.794, 7.576, 19.328], [4.832, 3.802, 17.337], [6.752, 10.058, 19.286], [1.573, 10.336, 21.002], [8.584, 5.076, 21.046], [9.195, 1.735, 14.887], [3.342, 5.029, 19.086], [1.51, 3.583, 19.606], [3.329, 6.297, 20.856], [8.596, 10.32, 21.019], [10.328, 10.474, 24.55], [8.577, 4.072, 24.976], [5.076, 4.071, 24.983], [6.8, 2.3, 19.318], [8.58, 1.266, 24.925], [1.58, 9.326, 24.974], [5.065, 7.622, 21.319], [4.919, 7.262, 15.79], [10.018, 4.581, 15.214], [10.327, 9.001, 23.161], [8.577, 9.323, 24.976], [5.078, 6.514, 24.926], [3.329, 5.221, 24.552], [10.325, 1.224, 22.965], [3.33, 10.47, 24.553], [1.575, 6.515, 24.919], [10.324, 7.635, 19.445], [1.574, 1.267, 24.922], [10.337, 0.976, 20.844], [10.328, 6.203, 20.824], [1.28, 8.902, 17.384], [6.828, 10.472, 24.552], [3.33, 3.752, 23.161], [8.576, 2.636, 23.45], [8.527, 7.593, 21.291], [6.824, 3.752, 23.162], [3.33, 1.224, 22.97], [5.078, 9.322, 24.979], [8.602, 3.619, 19.533], [6.823, 6.475, 22.97], [6.878, 4.801, 19.236], [6.826, 9.003, 23.16], [3.41, 10.108, 19.284], [10.328, 6.474, 22.966], [8.577, 7.887, 23.45], [6.826, 5.22, 24.554], [5.068, 8.922, 19.742], [5.132, 2.364, 21.292], [1.645, 8.862, 19.554], [1.638, 7.621, 21.284], [3.331, 0.993, 20.835], [1.581, 4.073, 24.976], [3.329, 6.475, 22.968], [5.081, 1.265, 24.928], [8.588, 2.366, 21.239], [8.579, 6.512, 24.92], [5.18, 3.577, 19.586], [6.852, 6.187, 20.812], [10.329, 3.75, 23.161], [5.078, 7.884, 23.451], [1.58, 2.636, 23.448], [10.329, 5.221, 24.549], [10.394, 2.309, 19.32], [8.527, 8.833, 19.597], [8.648, 3.316, 17.345], [5.077, 2.634, 23.453], [6.826, 1.226, 22.968], [10.337, 10.061, 17.09], [5.466, 8.74, 13.233], [8.803, 5.246, 12.388], [10.114, 3.046, 16.182], [5.736, 1.246, 12.155], [3.335, 4.909, 17.177], [5.039, 5.084, 20.972], [4.211, 2.126, 14.272], [4.556, 10.131, 15.605], [7.518, 6.218, 16.524], [5.078, 10.339, 21.179], [10.319, 4.81, 19.265], [10.334, 10.13, 19.208], [1.646, 5.082, 20.994], [0.627, 6.901, 13.904], [6.787, 0.926, 16.683], [4.142, 8.572, 14.756], [8.81, 9.002, 17.435]]}, "structure_after_r2SCAN": {"cell_angstrom": [10.5, 10.5, 30.0], "elements": "O Si O Si O O O Si O O Si Si O O Si Si O Si O Si O O O O O O Si O O Si Si O Si O O O O O O O O O Si O Si Si Si Si O O O O O O O O Si Si O O O O Si Si O O Si O O O O Si O O Hf O Hf O O O O O O O Hf Hf O Hf O O O O O O O O O O O Hf O Hf O O O Hf Hf O Hf O Hf O O O O Hf O O O O O Hf Hf Hf O Hf O Hf O O O O O Hf Hf O Hf Hf Hf O Hf O Hf O Te O O Te O Te O Cs O Cs O O O O Cs Cs Te O", "tags": "100110101110011100010110001110011100100000011001011110001000101100111110121121111111111222122111222222212111222122212121222111112221211222211122111111111111111111", "positions_angstrom": [[7.421, 3.189, 11.469], [8.084, 5.656, 6.444], [2.458, 1.23, 7.641], [0.845, 1.755, 11.696], [4.096, 6.13, 9.763], [4.621, 7.228, 5.35], [2.553, 3.157, 9.639], [8.967, 0.831, 7.029], [3.888, 7.168, 12.139], [5.646, 8.295, 10.491], [3.129, 3.479, 11.112], [7.81, 8.662, 6.646], [7.625, 8.585, 8.279], [8.268, 6.725, 10.294], [3.093, 6.348, 11.006], [6.576, 9.18, 9.45], [8.011, 5.58, 8.073], [2.859, 3.557, 5.612], [8.404, 7.239, 6.118], [8.025, 6.545, 11.874], [5.014, 1.647, 7.087], [10.477, 9.571, 14.735], [10.089, 2.783, 11.82], [6.356, 9.006, 6.014], [0.539, 3.223, 7.809], [4.599, 8.04, 7.813], [5.989, 2.395, 11.168], [6.448, 6.461, 12.19], [8.557, 7.988, 12.428], [5.016, 5.669, 5.764], [3.93, 6.607, 8.239], [7.517, 9.876, 10.58], [1.223, 7.399, 9.042], [2.592, 4.942, 11.592], [9.648, 1.973, 6.08], [4.716, 5.544, 7.341], [0.942, 0.983, 10.255], [10.43, 6.488, 8.797], [6.643, 5.344, 5.68], [5.637, 10.237, 8.603], [2.336, 6.854, 7.997], [2.965, 3.714, 7.223], [6.07, 1.26, 8.234], [3.902, 7.427, 18.852], [5.426, 7.72, 12.015], [10.417, 3.417, 6.29], [4.815, 8.59, 6.284], [9.985, 0.331, 13.854], [9.85, 0.458, 8.323], [9.963, 9.478, 10.758], [8.721, -0.0, 12.884], [2.281, 2.443, 12.03], [1.783, 7.18, 10.564], [3.967, 4.629, 5.017], [7.546, 1.38, 7.587], [0.984, 8.976, 8.889], [8.631, 9.454, 11.666], [3.644, 0.997, 6.499], [3.87, 9.921, 6.068], [9.304, 4.615, 6.06], [4.709, 3.473, 11.296], [1.226, 3.705, 5.308], [9.054, 5.778, 9.259], [8.89, 3.817, 11.436], [8.76, 9.914, 6.241], [3.258, 1.998, 5.252], [0.171, 10.238, 9.513], [2.427, 3.404, 17.037], [6.02, 2.174, 9.536], [9.332, 4.359, 9.967], [0.761, 0.673, 12.893], [2.073, 2.758, 8.175], [2.092, 2.141, 20.885], [3.896, 8.79, 22.733], [7.391, 0.752, 20.423], [3.905, 2.274, 19.069], [2.144, 7.676, 23.019], [7.368, 7.376, 18.896], [5.372, 3.445, 16.943], [7.335, 9.879, 18.854], [2.125, 10.121, 20.588], [9.142, 4.887, 20.631], [9.54, 1.632, 14.717], [3.931, 4.818, 18.615], [2.063, 3.363, 19.202], [3.898, 6.111, 20.411], [9.151, 10.116, 20.626], [10.895, 10.263, 24.122], [9.143, 3.86, 24.548], [5.642, 3.86, 24.555], [7.363, 2.11, 18.917], [9.146, 1.055, 24.497], [2.147, 9.114, 24.546], [5.618, 7.44, 20.842], [5.504, 6.311, 15.331], [10.554, 4.374, 14.871], [10.894, 8.79, 22.732], [9.143, 9.112, 24.548], [5.644, 6.303, 24.498], [3.896, 5.01, 24.124], [10.891, 1.013, 22.537], [3.896, 10.26, 24.124], [2.141, 6.304, 24.491], [10.888, 7.43, 19.016], [2.14, 1.056, 24.494], [10.887, 0.78, 20.441], [10.9, 5.999, 20.394], [1.798, 8.8, 16.925], [7.395, 10.261, 24.124], [3.897, 3.54, 22.733], [9.143, 2.425, 23.022], [9.089, 7.385, 20.867], [7.39, 3.541, 22.734], [3.896, 1.014, 22.542], [5.645, 9.111, 24.551], [9.147, 3.43, 19.154], [7.389, 6.264, 22.542], [7.42, 4.615, 18.834], [7.392, 8.792, 22.732], [3.932, 9.924, 18.84], [10.894, 6.263, 22.538], [9.143, 7.676, 23.022], [7.393, 5.009, 24.126], [5.624, 8.74, 19.212], [5.7, 2.15, 20.876], [2.202, 8.664, 19.138], [2.209, 7.42, 20.845], [3.887, 0.776, 20.413], [2.147, 3.862, 24.548], [3.896, 6.264, 22.54], [5.648, 1.054, 24.5], [9.153, 2.159, 20.831], [9.146, 6.302, 24.492], [5.734, 3.374, 19.194], [7.394, 5.999, 20.393], [10.895, 3.538, 22.732], [5.644, 7.673, 23.023], [2.146, 2.425, 23.02], [10.895, 5.01, 24.121], [10.936, 2.097, 18.901], [9.063, 8.637, 19.209], [9.158, 3.191, 17.0], [5.643, 2.423, 23.024], [7.393, 1.015, 22.54], [10.813, 9.934, 16.774], [5.553, 8.646, 13.352], [8.826, 5.211, 12.364], [10.62, 2.879, 15.886], [5.717, 1.19, 12.104], [3.896, 4.544, 16.739], [5.58, 4.883, 20.562], [3.836, 0.761, 14.018], [5.562, 8.991, 16.335], [8.217, 6.05, 16.254], [5.63, 10.126, 20.694], [10.883, 4.606, 18.85], [10.879, 9.925, 18.816], [2.231, 4.884, 20.553], [0.881, 6.877, 13.894], [7.02, 0.987, 16.21], [4.694, 7.942, 15.104], [9.346, 8.812, 17.075]]}, "run_times": ["melt and quench of 2 cells with the learned potential PET-MAD, 64 runs (162 atoms): 2,031 to 5,428 s each on 4 vCPUs (AMD EPYC, Intel Xeon).", "r²SCAN relaxation, 127 runs (162 atoms): 138 to 1,164 s each on 16 vCPUs (AMD EPYC, Intel Xeon).", "HSE06 single point, 4 runs (162 atoms): 661 to 1,314 s each on 16 vCPUs (AMD EPYC, Intel Xeon)."]}